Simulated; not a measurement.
{"formula": "K2MgPuSe4", "space_group": "P2/m", "property": "orbital make-up of the electronic states", "method": {"name": "r²SCAN+rVV10, with Löwdin's projections of the states", "program": "our DFT code", "known_error": "In our tests on 61 crystals, our DFT code and VASP agreed within 0.05 eV on a centre and 1 point on a share nine times in ten, but another choice of orbitals often changes a share by 10 to 60% of itself, and typically moves a centre by 0.1 eV, or by 0.3 for an early metal's d and 0.7 for a metal's p."}, "notes": ["Our DFT code projects the states on free atoms' orbitals, made orthogonal by Löwdin's method, and our own script averages over energy, so counts and shares are approximate.", "A shell's centre is the mean energy of the middle 80% of its filled states, over all its element's atoms, and its marks are the means around their 10% and 90% points. Its count includes its share of the bonds, so a formally empty shell has one too.", "Energies are from the valence-band top, and states are counted down to −12 eV, or −17 for K 3p, Pu 6d and Se 4p. A shell may have gaps between its marks, so its centre is a mean and needn't be a level. Weight in a distant band can pull a mark far out, and the centre too.", "In reality the 5f states of Pu are much changed by spin–orbit coupling and by correlation, which are left out, so their figures are only a rough guide.", "The shares of the highest filled and the lowest empty state are means over any states that are degenerate with them. Those within 0.3 eV can differ, since a flatter band nearby can outweigh that state.", "The rest of the states lies in shells that aren't named, such as most elements' outer s, or in no orbital, as between the atoms. Most metals' empty p shells aren't projected on, so their neighbours' counts and shares take in part of that weight.", "The d shell of Pu is wide enough to take in part of the neighbours' states, so its weight in the filled states can be too high.", "These states are calculated without spin–orbit coupling, which would split Se 4p.", "The remaining notes are on the crystal's structure and ground state.", "A partly filled 5f shell has several states in r²SCAN, and a calculation can end in one that is up to 0.1 eV per atom above the lowest, with another gap and another ranking of the magnetic orders.", "r²SCAN puts the filled 5f levels of plutonium too high and the empty ones too low, so the real gap may be much wider than r²SCAN's.", "r²SCAN+rVV10 can choose the wrong magnetic order, or give one to a crystal that really has none."], "caution": "The crystal's structure or ground state is in some doubt; see the notes after the results.", "values": {"filled_shells": {"K 3p": {"electrons_per_atom": 6.0, "centre_eV": -13.26, "lower_mark_eV": -13.5, "upper_mark_eV": -13.0}, "Pu 6d": {"electrons_per_atom": 2.4, "centre_eV": null, "lower_mark_eV": null, "upper_mark_eV": -1.2}, "Pu 5f": {"electrons_per_atom": 5.1, "centre_eV": -1.17, "lower_mark_eV": -1.9, "upper_mark_eV": -0.3}, "Se 4p": {"electrons_per_atom": 4.9, "centre_eV": -1.56, "lower_mark_eV": -2.9, "upper_mark_eV": -0.4}}, "shares_within_0.3_eV_of_the_valence_band_top_percent": {"Se 4p": 54, "Pu 5f": 43, "Pu 6d": 1, "the rest": 2}, "shares_within_0.3_eV_of_the_conduction_band_bottom_percent": {"Pu 5f": 76, "Se 4p": 21, "Pu 6d": 1, "the rest": 3}, "shares_of_the_highest_filled_state_percent": {"Pu 5f": 57, "Se 4p": 42, "the rest": 2}, "shares_of_the_lowest_empty_state_percent": {"Pu 5f": 77, "Se 4p": 19, "the rest": 4}}, "structure": {"cell": {"a": 7.002, "b": 4.175, "c": 7.911, "beta": 107.72}, "sites": [["K", "1a", 0, 0, 0], ["K", "1e", 0.5, 0.5, 0], ["Mg", "1f", 0, 0.5, 0.5], ["Pu", "1g", 0.5, 0, 0.5], ["Se", "2m", 0.2327, 0, 0.6996], ["Se", "2n", 0.2611, 0.5, 0.2955]], "relaxed_in": "r²SCAN+rVV10", "starting_structure": "a calculated one from the Alexandria database"}, "ground_state": {"method": "r²SCAN+rVV10", "program": "our DFT code", "energy_above_hull_meV_per_atom": 15, "magnetic_order": "antiferromagnetic"}, "notes_on_the_results": {"notes": ["Part of Pu 6d lies far down, among the s bands, which pull its lower mark down to −11.8 eV, and can pull its centre too, which comes out at −3.97 eV, so neither is given as a value.", "The highest energy at which K 3p holds most of the states is −13.05 eV, and the next band begins 0.60 eV above that.", "The remaining notes are on the crystal's structure and ground state.", "The ground state's moments on plutonium are the spins alone, without the orbital moments that spin–orbit coupling brings. The real moments on plutonium, and their order, may be quite different, or they may vanish."]}, "run_times": {"this_property": ["Our DFT code, r²SCAN+rVV10 single point with density of states (16 atoms, 80 k-points, 504-point k-mesh for the density of states, spin-polarised): 4.0 min on 16 vCPUs (Intel Xeon)."]}}